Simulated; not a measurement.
{"formula": "Sr3IrSb3", "space_group": "C2/m", "property": "plasma frequency and Fermi velocity", "method": {"name": "r²SCAN+rVV10", "program": "The DFT code and BoltzTraP2 26.3.1", "known_error": "In our tests on 28 metals, its plasma frequencies missed the measured ones by 13% in the median and were mostly too high, most of all in the magnets Fe and FeSn, at 1.7 and 2.6 times the measured."}, "notes": ["BoltzTraP2 interpolated the bands from 1093 irreducible k-points. The sums over the Fermi surface are at 300 K, without spin–orbit coupling. The plasma frequency is Drude's, unscreened. All electrons are taken to have one mean free path λ, which isn't calculated. Correlations that make electrons heavier are left out."], "structure": {"cell": {"a": 12.02, "b": 4.514, "c": 16.343, "beta": 107.89}, "sites": [["Sr", "4i", 0.027, 0, 0.2395], ["Sr", "4i", 0.1807, 0, 0.0829], ["Sr", "4i", 0.3889, 0, 0.3934], ["Ir", "4i", 0.3234, 0, 0.6054], ["Sb", "4i", 0.1365, 0, 0.4598], ["Sb", "4i", 0.2497, 0, 0.7437], ["Sb", "4i", 0.4472, 0, 0.0675]], "relaxed_in": "r²SCAN+rVV10", "starting_structure": "a calculated one from the Alexandria database"}, "values": {"plasma_frequency_eV": 2.25, "rms_fermi_velocity_1e5_m_per_s": 3.59, "resistivity_times_mean_free_path_1e-16_ohm_m2": 38.4, "lowest_plasma_frequency_eV": 0.97, "highest_plasma_frequency_eV": 3.39, "resistivity_times_mean_free_path_along_best_axis_1e-16_ohm_m2": 19.2, "resistivity_times_mean_free_path_along_worst_axis_1e-16_ohm_m2": 135}, "ground_state": {"method": "r²SCAN+rVV10", "program": "dft", "energy_above_hull_meV_per_atom": 106, "magnetic_order": "none"}, "notes_on_the_results": {"notes": ["The plasma frequency is 3.39 eV along b, 1.66 along a and 0.97 normal to the ab plane, with a root mean square of 2.25. On their own k-mesh, these sums have 0.45 states per eV and atom at the Fermi level.", "The resistivity times λ is 19.2 × 10⁻¹⁶ Ω m² along b, 54.2 along a and 135 normal to the ab plane, with a harmonic mean of 38.4."]}, "run_times": {"this_property": ["r²SCAN+rVV10 single point with band energies, 7 runs (14 atoms, 120 k-points): from 25 s (bands at 58 k-points) to 1.9 min (bands at 1,093 k-points) on 16 vCPUs, summing to 7.0 min.", "BoltzTraP2, band interpolation and Boltzmann transport, 4 runs (14 atoms, 7 bands): from 2 s (148 irreducible k-points) to 6 s (1,093 irreducible k-points) on 4 vCPUs (AMD EPYC), summing to 13 s.", "Together these used 1.9 vCPU-hours."]}}